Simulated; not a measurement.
{"formula": "TiNbTe4", "space_group": "P2/m", "property": "relaxed structure and formation energy", "method": {"name": "r²SCAN+rVV10", "program": "dft", "known_error": "On layered crystals in our tests, it missed measured formation enthalpies by 0.08 eV per atom and volumes by 1.9% on average. Its competing phases and elements may have used any of our builds. Put on one zero, their energies agreed within 0.13 meV per atom in nine of ten, but about one magnetic run in fifty ended in another state."}, "notes": ["A learned potential took the relaxation's first steps, and DFT finished it. No distortion of lower symmetry was looked for, except any that an order of spins or orbitals brings, so the crystal may be unstable against one.", "The values with spin–orbit coupling rest on a further run, with no atom moved. All the others leave it out.", "The hull is built from a list of measured and predicted phases of these elements, in the same method. Most of those were relaxed by a learned potential and then loosely by DFT, which in a few left the potential's cell as it was.", "In our tests the cohesive energies of 22 transition metals missed by 0.4 eV per atom on average, and a compound carries its elements' errors in proportion.", "The states at the Fermi level are averaged over about 0.1 eV.", "A label such as Te1 counts that element's sites, in the structure's order.", "The formation energy is relative to ω-Ti (lower in r²SCAN+rVV10 than its usual form), bcc Nb and trigonal Te."], "structure": {"cell": {"a": 6.447, "b": 3.721, "c": 7.304, "beta": 107.11}, "sites": [["Ti", "1a", 0, 0, 0], ["Nb", "1e", 0.5, 0.5, 0], ["Te", "2m", 0.2442, 0, 0.7453], ["Te", "2n", 0.2468, 0.5, 0.252]], "relaxed_in": "r²SCAN+rVV10", "before_relaxation": {"source": "a calculated one from the Alexandria database", "space_group": "P2/m", "cell": {"a": 6.437, "b": 3.713, "c": 7.579, "beta": 106.17}, "sites": [["Ti", "1a", 0, 0, 0], ["Nb", "1e", 0.5, 0.5, 0], ["Te", "2m", 0.2476, 0, 0.7517], ["Te", "2n", 0.2427, 0.5, 0.2455]]}}, "values": {"formation_energy_eV_per_atom": -0.653, "energy_above_hull_meV_per_atom": 35, "cohesive_energy_eV_per_atom": 4.27, "band_gap_eV": 0.0, "states_at_fermi_level_per_eV_per_atom": 0.57, "unenhanced_sommerfeld_coefficient_mJ_per_K2_per_mol_of_atoms": 1.35, "density_g_per_cm3": 6.46, "volume_Å3_per_atom": 27.91, "magnetic_order": "none", "list_of_orders": [{"order": "spins opposed in all of the Ti–Ti pairs at 7.30 Å (0.1 μB on Ti and 0.2 μB on Nb)", "energy_meV_per_magnetic_atom": -2.0}, {"order": "parallel spins (0.2 μB on Ti and 0.3 μB on Nb)", "energy_meV_per_magnetic_atom": -1.4}, {"order": "parallel spins (0.1 μB on Nb)", "energy_meV_per_magnetic_atom": -0.7}, {"order": "parallel spins (0.1 μB on Ti and 0.2 μB on Nb)", "energy_meV_per_magnetic_atom": -0.6}, {"order": "no moments", "energy_meV_per_magnetic_atom": 0}], "formation_energy_with_spin_orbit_eV_per_atom": -0.649, "band_gap_with_spin_orbit_eV": 0.0, "states_at_fermi_level_with_spin_orbit_per_eV_per_atom": 0.58, "dimensions_of_bonding": 2, "is_polar": false, "nearest_neighbours_Å": {"Ti–Te": 2.77, "Nb–Te": 2.8}, "neighbours": {"Ti": "6 Te at 2.77 Å [TiTe₆ octahedron, angles 83 to 97°]", "Nb": "6 Te at 2.80 Å [NbTe₆ octahedron, angles 83 to 97°]", "Te1": "1 Ti at 2.77 Å and 2 Nb at 2.80 Å", "Te2": "2 Ti at 2.77 Å and 1 Nb at 2.80 Å"}, "shortest_distances_of_other_pairs_Å": {"Ti–Ti": 3.72, "Nb–Nb": 3.72, "Ti–Nb": 3.72}, "lowest_mixture_of_other_formulas": [{"formula": "NbTe2", "space_group": "C2/m", "share_of_atoms": 0.5, "formation_energy_eV_per_atom": -0.547, "structure_is_from": "the Materials Project"}, {"formula": "TiTe2", "space_group": "P-3m1", "share_of_atoms": 0.5, "formation_energy_eV_per_atom": -0.83, "structure_is_from": "the Materials Project"}], "energy_above_that_mixture_meV_per_atom": 35}, "notes_on_the_results": {"notes": ["Through its 6 Te, Ti shares edges with 2 Ti and 4 Nb. Through its 6 Te, Nb shares edges with 4 Ti and 2 Nb.", "The strongest bonds, judged by their lengths, form layers, and the shortest contact between those is Te–Te at 4.01 Å.", "Another structure of this formula, one built by analogy in space group C2/m, lies 8 meV per atom below the crystal. That structure has a formation energy of −0.662 eV per atom and 27.3 Å³ per atom, and is listed with 6 atoms in its primitive cell. On its own mesh of k-points, that structure's gap is zero in r²SCAN+rVV10.", "This is the lowest state found from ten collinear starts. The list's distances and energies, per Ti or Nb atom, are from rougher runs with fewer k-points, on the structure relaxed from parallel spins. With the two compared states relaxed and with the full k-points, the lowest of them loses its moments."]}, "run_times": {"relaxation_and_ground_state": ["The learned potential PET-MAD, first guess at the structure, which DFT may not use (6 atoms): 17 s on 4 vCPUs (AMD EPYC).", "r²SCAN+rVV10 single point, 8 runs (6 atoms): from 10 s (200 k-points, light settings) to 13 s (240 k-points, light settings) on 4 vCPUs (AMD EPYC), summing to 96 s.", "r²SCAN+rVV10 single point, 10 runs (spin-polarised, light settings): from 8 s (6 atoms, 200 k-points) to 33 s (12 atoms, 105 k-points) on 16 vCPUs, summing to 2.7 min.", "r²SCAN+rVV10 relaxation, 10 runs: from 18 s (6 atoms, 540 k-points, 5 steps) to 47 s (6 atoms, 528 k-points, spin-polarised, 6 steps) on 16 vCPUs (AMD EPYC), summing to 5.1 min.", "r²SCAN+rVV10 single point with band energies (6 atoms, 270 k-points, bands at 378 k-points): 13 s on 16 vCPUs (AMD EPYC).", "r²SCAN+rVV10 single point with density of states (6 atoms, 120 k-points, 960-point k-mesh for the density of states): 10 s on 16 vCPUs (AMD EPYC).", "r²SCAN+rVV10+SOC single point with density of states (6 atoms, 120 k-points, 960-point k-mesh for the density of states): 27 s on 16 vCPUs (AMD EPYC).", "Together these used 2.4 vCPU-hours."]}}